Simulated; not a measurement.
{"formula": "Li2BeSiO4", "space_group": "C222_1", "property": "dielectric response", "method": {"name": "r²SCAN perturbation theory, at 0 K", "program": "dft", "known_error": "In our tests against measurements, in r²SCAN, electronic permittivities of main-group and closed-shell compounds were typically 4% too high (65 crystals), and static ones under 20 were 4% off (85, mostly measured at room temperature)."}, "notes": ["The indices and the reflectance, at normal incidence, hold well below the gap and above the vibrations, and the polarisability is by Clausius and Mossotti's relation. A single permittivity is a mean over directions, and the single index and the reflectance follow from the mean electronic permittivity. The principal indices are listed lowest first, and the birefringence is their spread.", "Tensors have x along a and y in the plane of a and b, and a Born tensor is that of the atom at its site's listed position, with a row for each direction of the field. An element's sites are numbered in the structure's order.", "The listed frequencies are harmonic, at Γ and transverse, with each degenerate set given once. Stability away from Γ wasn't calculated.", "The static permittivity is for a cell that keeps its shape, so it leaves out any part from a piezoelectric strain.", "The remaining notes are on the crystal's structure and ground state.", "A real form can lie above another if it is made at high pressure or temperature. DFT can also misrank two forms, as r²SCAN puts rutile above anatase, and hcp Co above bcc.", "The gap in r²SCAN is typically 20 to 30% too narrow, by our tests."], "values": {"static_permittivity": 6.39, "electronic_permittivity": 2.63, "ionic_permittivity": 3.76, "refractive_index": 1.62, "principal_refractive_indices": [1.611, 1.624, 1.632], "birefringence": 0.022, "reflectance_below_the_gap": 0.056, "electronic_polarisability_Å3_per_formula_unit": 6.05, "static_permittivity_tensor": [[7.38, 0, 0], [0, 6.64, 0], [0, 0, 5.15]], "electronic_permittivity_tensor": [[2.64, 0, 0], [0, 2.67, 0], [0, 0, 2.59]], "born_charges_e": [{"site": "Li1", "mean": 1.02, "tensor": [[1.06, 0, 0], [0, 1.0, 0.04], [0, -0.03, 0.99]]}, {"site": "Li2", "mean": 1.03, "tensor": [[0.97, 0, 0.01], [0, 1.07, 0], [0.01, 0, 1.06]]}, {"site": "Be", "mean": 1.92, "tensor": [[2.0, 0, 0], [0, 1.91, 0.14], [0, -0.19, 1.84]]}, {"site": "Si", "mean": 2.98, "tensor": [[2.91, 0, 0.09], [0, 3.07, 0], [-0.14, 0, 2.96]]}, {"site": "O1", "mean": -1.74, "tensor": [[-1.53, 0.29, 0.16], [0.28, -1.91, -0.35], [0.12, -0.43, -1.79]]}, {"site": "O2", "mean": -1.73, "tensor": [[-1.95, -0.39, -0.27], [-0.37, -1.61, -0.16], [-0.3, -0.11, -1.64]]}], "infrared_active_frequencies_cm-1": [138, 208, 234, 235, 256, 258, 317, 338, 354, 394, 397, 409, 420, 444, 481, 492, 494, 498, 516, 539, 552, 555, 579, 610, 663, 670, 727, 739, 752, 885, 908, 912, 927, 959, 1005], "permittivity_that_each_adds": [0.0, 0.05, 0.02, 0.0, 0.01, 0.64, 0.0, 0.04, 0.33, 0.16, 0.0, 0.06, 0.08, 0.0, 0.01, 0.23, 0.04, 0.11, 0.27, 0.03, 0.07, 0.25, 0.15, 0.12, 0.13, 0.04, 0.08, 0.18, 0.12, 0.04, 0.18, 0.03, 0.16, 0.12, 0.0], "other_optical_frequencies_cm-1": [288, 332, 396, 418, 469, 522, 565, 749, 893, 939], "highest_polar_longitudinal_frequency_cm-1": 1079}, "measured": ["Measured on Li2BeSiO4 (liberite, Pc): refractive index 1.633 (at 589 nm, middle principal value).", "Measured on Li2BeSiO4 (liberite, Pc): refractive index 1.638 (at 589 nm, greatest principal value).", "Measured on Li2BeSiO4 (liberite, Pc): refractive index 1.622 (at 589 nm, least principal value)."], "structure": {"cell": {"a": 6.842, "b": 6.903, "c": 6.091}, "sites": [["Li", "4a", 0.1819, 0, 0], ["Li", "4b", 0, 0.3035, 0.25], ["Be", "4a", 0.8193, 0, 0], ["Si", "4b", 0, 0.68, 0.25], ["O", "8c", 0.0307, 0.1861, 0.5332], ["O", "8c", 0.1868, 0.466, 0.7808]], "relaxed_in": "r²SCAN", "starting_structure": "a calculated one from the Materials Project"}, "ground_state": {"method": "r²SCAN", "program": "dft", "energy_above_hull_meV_per_atom": 7, "magnetic_order": "none"}, "notes_on_the_results": {"notes": ["Of the 3.76 that the ions add to the mean permittivity, 0.64 comes from the vibration at 258 cm⁻¹ (kinetic energy 81% Li and 15% O) and 0.33 from that at 354 cm⁻¹ (63% O and 36% Li). The polar vibrations' mean frequency, weighted by what each adds and taken over inverse squares, is 422 cm⁻¹. That leaves out those under 258 cm⁻¹, which together add only 0.07.", "The lowest optical vibration's kinetic energy is 70% O, 16% Li and 10% Si, and the highest one's 60% O and 39% Si.", "The remaining notes are on the crystal's structure and ground state.", "The crystal lies 7 meV per atom above another structure of this formula, one from the Materials Project in space group Pc."]}, "run_times": {"this_property": ["r²SCAN DFPT Γ-point phonons, permittivity and Born charges with their ground state (16 atoms, 72 k-points, further k-points of its own for the field's response): 30 s on 16 vCPUs (Intel Xeon)."]}}